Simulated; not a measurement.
{"formula": "Mg3FeO4", "space_group": "C2/m", "property": "relaxed structure and formation energy", "method": {"name": "r²SCAN+U (U = 2.5 eV on Fe)", "program": "dft", "known_error": "On oxides and halides with a U in our tests, it missed measured formation enthalpies by 0.03 eV per atom and volumes by 1% on average. Its competing phases and elements may have used any of our builds. Put on one zero, their energies agreed within 0.13 meV per atom in nine of ten, but about one magnetic run in fifty ended in another state."}, "notes": ["A learned potential took the relaxation's first steps, and DFT finished it. No distortion of lower symmetry was looked for, except any that an order of spins or orbitals brings, so the crystal may be unstable against one.", "The hull is built from a list of measured and predicted phases of these elements, in the same method. Most of those were relaxed by a learned potential and then loosely by DFT, which in a few left the potential's cell as it was.", "The energies of the metals with a U, and of O₂, F₂ and Cl₂, each have a shift that is fitted to measured formation enthalpies.", "A label such as Mg1 counts that element's sites, in the structure's order.", "The formation energy is relative to hcp Mg, Fe's fitted energy and O₂'s fitted energy.", "Its gap is called direct or indirect in the zone of the magnetic cell, which is twice as large as the crystal's primitive cell and folds its bands.", "In our tests on oxides, the gap in r²SCAN with a U missed measured ones by 0.5 eV on average, and was about as often too wide as too narrow.", "r²SCAN+U can choose the wrong magnetic order, or give one to a crystal that really has none.", "With a U, an order of the d orbitals can distort a crystal far more than it really does."], "caution": "Some of these results are doubtful; see the notes after them.", "values": {"formation_energy_eV_per_atom": -2.634, "energy_above_hull_meV_per_atom": 13, "band_gap_eV": 3.14, "gap_is_direct": true, "least_direct_gap_eV": 3.14, "density_g_per_cm3": 4.19, "volume_Å3_per_atom": 9.56, "magnetic_order": "antiferromagnetic", "kind_of_order_is_decided_in_this_method": true, "net_moment_μB_per_formula_unit": 0.0, "dimensions_of_bonding": 3, "is_polar": false, "nearest_neighbours_Å": {"Fe–O": 2.07, "Mg–O": 2.08}, "neighbours": {"Mg1": "6 O (4 at 2.08 and 2 at 2.10 Å) [MgO₆ octahedron]", "Mg2": "6 O (2 at 2.09 and 4 at 2.14 Å) [MgO₆ octahedron, angles 87 to 93°]", "Fe": "6 O (2 at 2.07, 2 at 2.19 and 2 at 2.20 Å) [FeO₆ octahedron]", "O1": "5 Mg (1 at 2.08, 2 at 2.09 and 2 at 2.14 Å) and 1 Fe at 2.19 Å", "O2": "2 Fe at 2.07 and 2.20 Å and 4 Mg (1 at 2.08, 1 at 2.10 and 2 at 2.14 Å)"}, "shortest_distances_of_other_pairs_Å": {"Mg–Mg": 2.99, "Fe–Fe": 2.99, "Mg–Fe": 2.99}, "lowest_mixture_of_other_formulas": [{"formula": "MgO", "space_group": "Fm-3m", "share_of_atoms": 0.667, "formation_energy_eV_per_atom": -3.047, "structure_is_from": "the Materials Project"}, {"formula": "MgFe2O4", "space_group": "P4_122", "share_of_atoms": 0.292, "formation_energy_eV_per_atom": -2.111, "structure_is_from": "the Materials Project"}, {"formula": "Fe", "share_of_atoms": 0.042}], "energy_above_that_mixture_meV_per_atom": 13}, "structure": {"cell": {"a": 5.986, "b": 8.556, "c": 2.986, "beta": 91.38}, "sites": [["Mg", "2a", 0, 0, 0], ["Mg", "4f", 0.25, 0.25, 0.5], ["Fe", "2b", 0, 0.5, 0], ["O", "4g", 0, 0.2435, 0], ["O", "4i", 0.2446, 0, 0.518]], "relaxed_in": "r²SCAN+U (U = 2.5 eV on Fe)", "before_relaxation": {"source": "a calculated one from the Alexandria database", "space_group": "Cmmm", "cell": {"a": 6.125, "b": 8.472, "c": 3.054}, "sites": [["Mg", "2a", 0, 0, 0], ["Mg", "4f", 0.25, 0.25, 0.5], ["Fe", "2b", 0.5, 0, 0], ["O", "4h", 0.2375, 0, 0.5], ["O", "4i", 0, 0.2513, 0]]}}, "notes_on_the_results": {"notes": ["The crystal's relaxation began in space group Cmmm with 8 atoms in the primitive cell, and didn't keep that symmetry.", "Through its 6 O, Mg1 shares edges with 10 Mg and 2 Fe, and corners with 6 Fe. Through its 6 O, Mg2 shares edges with 8 Mg and 4 Fe, and corners with 6 Mg (Mg–O–Mg 177°). Through its 6 O, Fe shares edges with 10 Mg and 2 Fe, and corners with 6 Mg.", "The lowest calculated mixture of competing phases rests on the fitted energy of Fe, with which that metal's compounds are usually off by 0.1 eV for each of its atoms, and seldom by over 0.3. Alloys and other metal-rich compounds of Fe are left out in r²SCAN+U, and one of them might lower the mixture.", "Occupations of the d shells' natural orbitals, out of 1 for each spin, with U = 2.5 eV on Fe: Fe, majority 1.00 × 4, 0.99 and minority 0.99, 0.14, 0.09, 0.04 × 2.", "The electrons with a U may settle in several states, and this is the lowest that a search found in this cell. The orbitals with a U have less symmetry than the starting structure, and the atoms were free to follow."]}, "run_times": {"relaxation_and_ground_state": ["The learned potential PET-OMat, first guess at the structure, which DFT may not use (8 atoms): 13 s on 4 vCPUs (AMD EPYC).", "r²SCAN+U single point (8 atoms, 120 k-points, spin-polarised): 12 s on 4 vCPUs (AMD EPYC).", "r²SCAN+U search for the lowest filling of the orbitals, 3 runs (spin-polarised, light settings): from 27 s (8 atoms, 45 k-points) to 1.7 min (16 atoms, 3×3×3 k-mesh) on 4 vCPUs (AMD EPYC), summing to 3.1 min.", "r²SCAN+U single point, 13 runs: from 6 s (8 atoms, 120 k-points, spin-polarised) to 25 s (16 atoms, 4×4×4 k-mesh, spin-polarised, light settings) on 4 vCPUs (AMD EPYC), summing to 2.9 min.", "r²SCAN+U single point, 4 runs (spin-polarised, light settings): from 9 s (16 atoms, 64 k-points) to 18 s (32 atoms, 32 k-points) on 16 vCPUs (AMD EPYC), summing to 51 s.", "r²SCAN+U relaxation (8 atoms, 120 k-points, spin-polarised, 13 steps): 56 s on 4 vCPUs (AMD EPYC).", "r²SCAN+U relaxation, 5 runs (spin-polarised): from 10 s (8 atoms, 120 k-points, 5 steps) to 66 s (16 atoms, 294 k-points, 7 steps) on 16 vCPUs, summing to 2.5 min.", "r²SCAN+U single point with band energies, 2 runs (16 atoms, 294 k-points, spin-polarised): 11 s (bands at 5 k-points) and 19 s (bands at 114 k-points) on 16 vCPUs (AMD EPYC).", "Together these used 90 vCPU-minutes."]}}